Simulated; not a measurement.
{"formula": "MgAl2S4", "space_group": "Pnma", "property": "Raman spectrum", "method": {"name": "harmonic modes at Γ, from force constants, Born charges and Raman tensors by perturbation theory in r²SCAN, with Placzek's formula for a powder's areas at 532 nm and 300 K, off resonance", "program": "Our DFT code, with our own scripts for the modes, their symmetries and their areas", "known_error": "In our tests on 40 insulators, half of 110 measured Raman lines were met within 1.4%, and nine in ten within 7%; the line of largest area was the one that is measured strongest in 8 of 10 crystals (whose spectra we took from memory), and no efficiency was set against a measured one."}, "notes": ["Strongest means of largest area. Widths aren't calculated, and a narrow line may stand taller.", "Only a few kinds of bond are examined in naming a mode's motion, so it may also stretch others.", "The remaining notes are on the crystal's structure and ground state.", "The gap in r²SCAN is typically 20 to 30% too narrow, by our tests."], "caution": "The crystal's structure or ground state is in some doubt; see the notes after the results.", "structure": {"cell": {"a": 12.549, "b": 7.234, "c": 5.925}, "sites": [["Mg", "4c", 0.2347, 0.25, 0.4979], ["Al", "4a", 0, 0, 0], ["Al", "4c", 0.4149, 0.25, 0.91], ["S", "4c", 0.0739, 0.25, 0.7711], ["S", "4c", 0.4158, 0.25, 0.2868], ["S", "8d", 0.158, 0.5048, 0.2396]], "relaxed_in": "r²SCAN", "starting_structure": "a measured one from the Crystallography Open Database"}, "values": {"lines_allowed_by_symmetry": 36, "strongest_line_cm-1": 372, "strongest_line_percent_of_area": 38, "strongest_line_efficiency_1e-9_per_cm_per_sr": 170, "total_efficiency_1e-9_per_cm_per_sr": 440, "lines": [{"frequency_cm-1": 104, "symmetry": "Ag", "area_percent_of_strongest": 6, "kinetic_energy_and_motion": "S 63%, Mg 24%"}, {"frequency_cm-1": 109, "symmetry": "B3g", "area_percent_of_strongest": "<1", "kinetic_energy_and_motion": "S 48%, Mg 44%"}, {"frequency_cm-1": 128, "symmetry": "B2g", "area_percent_of_strongest": "<1", "kinetic_energy_and_motion": "S 55%, Al 37%"}, {"frequency_cm-1": 143, "symmetry": "Ag", "area_percent_of_strongest": 10, "kinetic_energy_and_motion": "S 49%, Al 33%, Mg 18%"}, {"frequency_cm-1": 150, "symmetry": "B1g", "area_percent_of_strongest": "<1", "kinetic_energy_and_motion": "S 54%, Al 37%"}, {"frequency_cm-1": 159, "symmetry": "B3g", "area_percent_of_strongest": 2, "kinetic_energy_and_motion": "S 78%, Al 22%"}, {"frequency_cm-1": 171, "symmetry": "B2g", "area_percent_of_strongest": "<1", "kinetic_energy_and_motion": "S 64%, Mg 18%, Al 17%"}, {"frequency_cm-1": 187, "symmetry": "Ag", "area_percent_of_strongest": 4, "kinetic_energy_and_motion": "S 51%, Mg 48%"}, {"frequency_cm-1": 187, "symmetry": "B1g", "area_percent_of_strongest": "<1", "kinetic_energy_and_motion": "S 98%"}, {"frequency_cm-1": 198, "symmetry": "B3g", "area_percent_of_strongest": "<1", "kinetic_energy_and_motion": "S 69%, Mg 25%"}, {"frequency_cm-1": 199, "symmetry": "B2g", "area_percent_of_strongest": 1, "kinetic_energy_and_motion": "S 76%, Mg 24%"}, {"frequency_cm-1": 208, "symmetry": "Ag", "area_percent_of_strongest": 4, "kinetic_energy_and_motion": "S 62%, Mg 20%, Al 18%"}, {"frequency_cm-1": 208, "symmetry": "B1g", "area_percent_of_strongest": 10, "kinetic_energy_and_motion": "S 99%"}, {"frequency_cm-1": 212, "symmetry": "B3g", "area_percent_of_strongest": 4, "kinetic_energy_and_motion": "S 92%"}, {"frequency_cm-1": 220, "symmetry": "B1g", "area_percent_of_strongest": "<1", "kinetic_energy_and_motion": "Mg 77%, S 23%"}, {"frequency_cm-1": 220, "symmetry": "Ag", "area_percent_of_strongest": 12, "kinetic_energy_and_motion": "S 77%, Mg 21%"}, {"frequency_cm-1": 221, "symmetry": "B2g", "area_percent_of_strongest": "<1", "kinetic_energy_and_motion": "S 68%, Mg 21%"}, {"frequency_cm-1": 230, "symmetry": "B2g", "area_percent_of_strongest": 9, "kinetic_energy_and_motion": "S 78%, Mg 21%"}, {"frequency_cm-1": 240, "symmetry": "B1g", "area_percent_of_strongest": "<1", "kinetic_energy_and_motion": "S 98%"}, {"frequency_cm-1": 263, "symmetry": "Ag", "area_percent_of_strongest": 3, "kinetic_energy_and_motion": "S 51%, Mg 46%"}, {"frequency_cm-1": 266, "symmetry": "B3g", "area_percent_of_strongest": 3, "kinetic_energy_and_motion": "S 77%, Mg 23%"}, {"frequency_cm-1": 271, "symmetry": "B2g", "area_percent_of_strongest": 1, "kinetic_energy_and_motion": "S 50%, Mg 46%"}, {"frequency_cm-1": 288, "symmetry": "Ag", "area_percent_of_strongest": 19, "kinetic_energy_and_motion": "S 84%"}, {"frequency_cm-1": 306, "symmetry": "B3g", "area_percent_of_strongest": 1, "kinetic_energy_and_motion": "S 94%"}, {"frequency_cm-1": 308, "symmetry": "B1g", "area_percent_of_strongest": 2, "kinetic_energy_and_motion": "S 87%"}, {"frequency_cm-1": 309, "symmetry": "B2g", "area_percent_of_strongest": 1, "kinetic_energy_and_motion": "S 69%, Mg 18%"}, {"frequency_cm-1": 333, "symmetry": "Ag", "area_percent_of_strongest": 21, "kinetic_energy_and_motion": "S 71%, Al 21%"}, {"frequency_cm-1": 354, "symmetry": "B2g", "area_percent_of_strongest": 1, "kinetic_energy_and_motion": "S 62%, Mg 31%"}, {"frequency_cm-1": 372, "symmetry": "Ag", "area_percent_of_strongest": 100, "kinetic_energy_and_motion": "S 99%"}, {"frequency_cm-1": 380, "symmetry": "B2g", "area_percent_of_strongest": "<1", "kinetic_energy_and_motion": "S 86%"}, {"frequency_cm-1": 425, "symmetry": "Ag", "area_percent_of_strongest": 2, "kinetic_energy_and_motion": "Al 53%, S 47%; stretches Al–S"}, {"frequency_cm-1": 429, "symmetry": "B2g", "area_percent_of_strongest": "<1", "kinetic_energy_and_motion": "Al 53%, S 47%; stretches Al–S"}, {"frequency_cm-1": 453, "symmetry": "B3g", "area_percent_of_strongest": 2, "kinetic_energy_and_motion": "Al 58%, S 42%; stretches Al–S"}, {"frequency_cm-1": 466, "symmetry": "B1g", "area_percent_of_strongest": 2, "kinetic_energy_and_motion": "Al 58%, S 40%; stretches Al–S"}, {"frequency_cm-1": 496, "symmetry": "Ag", "area_percent_of_strongest": 38, "kinetic_energy_and_motion": "Al 54%, S 46%; stretches Al–S"}, {"frequency_cm-1": 498, "symmetry": "B2g", "area_percent_of_strongest": "<1", "kinetic_energy_and_motion": "Al 55%, S 45%; stretches Al–S"}], "optical_modes_by_where_symmetry_allows_them": {"Raman": "11Ag + 7B1g + 11B2g + 7B3g", "infrared": "13B1u + 9B2u + 13B3u", "neither Raman nor infrared": "10Au"}, "mean_electronic_permittivity": 4.96}, "ground_state": {"method": "r²SCAN", "program": "our DFT code", "energy_above_hull_meV_per_atom": 0, "magnetic_order": "none"}, "notes_on_the_results": {"notes": ["In the vibration at 372 cm⁻¹, with the largest move of an atom taken as 0.1 Å, the first-order changes of length include −0.05 to +0.11 Å for Al–S (2.23 to 2.45 Å long, and changing most at 2.23) and −0.06 to +0.01 Å for Mg–S (2.58 to 2.65 Å long, and changing most at 2.59).", "For the three strongest lines, the sites with at least 15% of the kinetic energy are: S2 (37%), S3 (36%) and S1 (26%) in the Ag line at 372 cm⁻¹; Al2 (54%) and S2 (25%) in the Ag line at 496 cm⁻¹; S3 (32%), S1 (32%) and Al2 (21%) in the Ag line at 333 cm⁻¹. An element's sites are numbered in the structure's order.", "A separate calculation of its harmonic spectrum, by frozen waves, found no imaginary mode at its own wavevectors.", "The remaining notes are on the crystal's structure and ground state.", "Only estimates put some other structures of this formula higher, so one may still be lower. They rest on stored DFT results in ABINIT's r²SCAN, shifted by a fit to the scale of our DFT code's r²SCAN. Only the shift depends on structures that a learned potential relaxed."]}, "run_times": {"this_property": ["Our DFT code, r²SCAN DFPT Γ-point phonons, permittivity and Born charges with their ground state (28 atoms, 16 k-points, further k-points of its own for the field's response): 67 s on 16 vCPUs (AMD EPYC).", "Our DFT code, r²SCAN DFPT Raman tensors and χ⁽²⁾ with their ground state (28 atoms, 18 k-points, 90-point k-mesh for the density and further k-points of its own for the field's response): 3.5 min on 16 vCPUs (AMD EPYC).", "Together these used 74 vCPU-minutes."]}}